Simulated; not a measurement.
{"molecule": "[CuH]2", "what": "The cross section and rate for the ionisation of copper monohydride dimer by electrons, with its polarisability, in the gas", "formula": "H2Cu2", "about": "Each species is calculated as one molecule in vacuum, in its lowest form found. Molecules are chosen to fill series, and some have never been made.", "series": ["The ions of the dimer of CuX, in the gas"], "method": {"structure": "The lowest form found of the neutral, a singlet, from starts that the learned potential OrbMol-v2 proposed. It was relaxed in ωB97X-D3(BJ), in PySCF.", "cross_section": "The binary-encounter-Bethe (BEB) model of Kim and Rudd (Phys. Rev. A 50, 3954), a formula with no fitted constant, on the binding and kinetic energies of Hartree–Fock orbitals from PySCF 2.15.1. Those are in def2-TZVP. The level with the largest share (91%) of the orbital that ωB97X-D3(BJ)'s ion lacks is moved to ωB97M-V's vertical ionisation energy, as is any that lies above that, and the others keep Hartree–Fock's energies, which are often too deep. The rates depend strongly on those levels, so they're rougher than the peak. It's the total over all the ions that a collision gives, but leaves out excitation followed by autoionisation. Orbitals of like energies are listed together. Atoms beyond Ne have that basis uncontracted, and SBKJC core potentials, after Huo and Kim (Chem. Phys. Lett. 319, 576). Ionisation from those cores is left out.", "on_G₀W₀'s_levels": "The same sum, on ωB97X-D3(BJ)'s orbitals in that basis, with their binding energies from PySCF's G₀W₀ (density-fitted, by analytic continuation), and with no level moved. Each estimates a band of the photoelectron spectrum, without spin–orbit coupling, though beyond about 20 eV a real band often breaks up into satellites. Levels that DFT puts deeper than 40 eV only keep DFT's energies, and are marked so. A level's make-up is Löwdin's, in the free atoms' orbitals.", "dipole_and_polarisability": "ωB97M-V without its VV10 term, in PySCF, with all electrons in x2c-TZVPPall and diffuse functions. The polarisability is the electronic part alone, from the dipole in small static fields."}, "checks_against_measurements": ["On 1 measured peak cross section of a transition metal's compound, BEB on Hartree–Fock's levels is off by 0.30 Å² (2.0%), but that is too few to judge. BEB on G₀W₀'s levels is off by 9.7%.", "The rates, and the cross sections away from the peak, aren't checked.", "On 23 measured first photoelectron bands of transition metals' compounds (mostly closed shells), G₀W₀ is off by a mean of 0.25 eV (2.6%) and at most 0.7 eV, which passes the limit of 5% that was set beforehand. Their deeper levels aren't checked.", "On 16 measured polarisabilities (of hydrides, halides, three metallocenes and OsO4), ωB97M-V is off by a mean of 0.31 Å³ (3.6%), which passes the limit of 6% that was set beforehand, as do its trends. It had no case like this one, so this counts as unchecked."], "doubts": ["Some of these results are doubtful; see the notes after them."], "vertical_ionisation_energy_eV": {"ωB97M-V": 8.27, "PBE0-D3(BJ)": 8.26, "r²SCAN-D4": 8.32, "B2GP-PLYP-D3(BJ)": 9.23, "CCSD(T)": 8.5}, "Hartree–Fock_orbitals_[binding_eV,kinetic_eV,electrons]": [[8.3, 38.8, 2, "moved to the ionisation energy"], [10.8, 106.0, 2], [12.8, 254.8, 8], [13.2, 195.7, 2], [15.0, 252.3, 8], [15.8, 178.7, 2], [91.3, 137.5, 6], [93.4, 137.1, 6], [141.1, 72.1, 4]], "BEB_cross_section_Å²": {"10 eV": 0.322, "12 eV": 0.738, "15 eV": 1.5, "20 eV": 2.9, "30 eV": 4.77, "50 eV": 6.46, "70 eV": 7.07, "100 eV": 7.32, "200 eV": 6.83, "500 eV": 4.9, "1000 eV": 3.29}, "its_peak": {"eV": 108, "Å²": 7.32}, "BEB_rate_coefficient_for_Maxwellian_electrons_m³_per_s": {"kT = 2 eV": {"value": 3.8e-16, "with_the_methods'_highest_and_lowest_ionisation_energies": [2.3e-16, 3.8e-16]}, "kT = 3 eV": {"value": 2.3e-15, "with_the_methods'_highest_and_lowest_ionisation_energies": [1.6e-15, 2.3e-15]}, "kT = 5 eV": {"value": 1.2e-14, "with_the_methods'_highest_and_lowest_ionisation_energies": [9.5e-15, 1.2e-14]}, "kT = 10 eV": {"value": 5.2e-14, "with_the_methods'_highest_and_lowest_ionisation_energies": [4.6e-14, 5.2e-14]}}, "on_G₀W₀'s_levels": {"G₀W₀_levels_[binding_eV,kinetic_eV,electrons,make-up]": [[8.1, 80.0, 2, "47% H 1s, 26% Cu 4s"], [9.3, 219.8, 2, "82% Cu 3d"], [9.4, 254.5, 6, "97% Cu 3d"], [9.6, 192.8, 2, "74% Cu 3d"], [10.8, 206.6, 2, "79% Cu 3d"], [11.5, 252.0, 8, "100% Cu 3d"], [13.7, 88.6, 2, "47% H 1s, 38% Cu 3d"], [79.0, 137.1, 12, "100% Cu 3p", "DFT's"], [122.8, 71.9, 4, "100% Cu 3s", "DFT's"]], "BEB_cross_section_Å²": {"10 eV": 0.308, "12 eV": 0.937, "15 eV": 2.07, "20 eV": 3.7, "30 eV": 5.83, "50 eV": 7.87, "70 eV": 8.69, "100 eV": 9.12, "200 eV": 8.69, "500 eV": 6.3, "1000 eV": 4.24}, "its_peak": {"eV": 118, "Å²": 9.17}, "BEB_rate_coefficient_for_Maxwellian_electrons_m³_per_s": {"kT = 2 eV": 4.6e-16, "kT = 3 eV": 2.9e-15, "kT = 5 eV": 1.5e-14, "kT = 10 eV": 6.4e-14}, "agreement": "Its first level, at 8.10 eV, is 2% below ωB97M-V's vertical ionisation energy. Its peak is 25% above that on Hartree–Fock's levels, and its rate at kT = 3 eV is 26% above theirs."}, "in_ωB97M-V": {"dipole_moment_D": 6.06, "mean_polarisability_Å³": 8.46}, "atoms_in_ωB97X-D3(BJ)_Å": "Cu 0.000 0.000 0.000; H 1.177 1.020 0.568; Cu 0.646 1.016 2.056; H -1.090 -0.941 -0.512", "notes_on_the_results": {"doubts": ["The double hybrid lies 0.91 eV outside the other functionals' range for the vertical ionisation energy. Either side may be wrong, as where one determinant describes a species badly."]}, "run_times": ["ωB97X-D3(BJ) relaxations of a neutral species, with its vibrations, and its single points in four functionals and with spin–orbit coupling, and its ions at that structure, its Hartree–Fock orbitals and its dipole in small fields, in PySCF (4 atoms): 196 s on 4 vCPUs (Intel Xeon).", "ωB97X-D3(BJ) single points of a neutral and its cation, with the neutral's Hartree–Fock orbitals and G0W0 levels, in PySCF (4 atoms): 44 s on 4 vCPUs (Intel Xeon)."]}